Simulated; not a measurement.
{"formula": "NaCuCdF6", "space_group": "P-31c", "property": "refractive index and optical absorption", "method": {"name": "r²SCAN by independent particles, moved to HSE06's gap, without excitons, local fields, phonons or spin–orbit coupling", "program": "dft", "known_error": "We have no test on magnets, and in our tests on 54 other crystals with direct gaps over 1.2 eV, it missed the refractive index measured below the gap by 3% on average."}, "notes": ["In a magnet one shift for all transitions is crude, and those within an ion's own shell, which colour many such crystals, are missing.", "The onsets share the error of HSE06's gap. In our tests on 44 magnetic insulators of 3d metals, HSE06 missed the measured gap, mostly an edge of absorption, by 0.7 eV on average, and was usually too wide.", "Coordinates of k are in the reciprocal axes of the conventional cell.", "The remaining notes are on the crystal's structure and ground state.", "r²SCAN can choose the wrong magnetic order, or give one to a crystal that really has none."], "caution": "The crystal's structure or ground state is in some doubt; see the notes after the results.", "values": {"refractive_index_at_long_wavelengths": 1.57, "electronic_permittivity": 2.47, "refractive_index_at_589_nm": 1.61, "refractive_index_at_589_nm_by_polarisation": {"across c": 1.62, "along c": 1.57}, "birefringence_at_long_wavelengths": 0.05, "birefringence_at_589_nm": 0.058, "abbe_number": 22, "onset_of_direct_absorption_at_1_per_μm_eV": 4.09, "onset_above_band_gap_eV": 0.09, "onset_of_direct_absorption_at_10_per_μm_eV": 4.18, "direct_absorption_at_589_nm_per_μm": 0, "efficiency_of_an_ideal_solar_cell_0.5_μm_thick_by_direct_absorption_percent": 0.0}, "structure": {"cell": {"a": 5.497, "c": 9.121}, "sites": [["Na", "2b", 0, 0, 0], ["Cu", "2c", "1/3", "2/3", 0.25], ["Cd", "2d", "2/3", "1/3", 0.25], ["F", "12i", 0.0465, 0.3808, 0.1346]], "relaxed_in": "r²SCAN", "starting_structure": "a calculated one from the Alexandria database"}, "ground_state": {"method": "r²SCAN", "program": "dft", "energy_above_hull_meV_per_atom": 16, "magnetic_order": "ferromagnetic", "kind_of_order_is_decided_in_this_method": false}, "notes_on_the_results": {"notes": ["Every transition is moved up by 1.70 eV, which makes the least direct gap 4.09 eV, as in HSE06. The band gap in HSE06 is 4.00 eV, and without a phonon or the flip of a spin nothing is absorbed between the two.", "The transition across r²SCAN's least direct gap, at a point near k = (0.58, −0.29, 0.35), is forbidden or nearly so: its Kane energy 2|p|²/m is under 0.01 eV. The first transition at that point whose mean Kane energy is 1 eV or more lies 2.09 eV higher. But absorption is strong just above that gap, so the transition across the least direct gap doesn't describe the edge.", "The polarisations' onsets lie close together: their spread, from where one reaches 1 per μm to where all do, is 0.02 eV.", "Up to 11 eV, the mean ε₂, smoothed by 0.1 eV, has peaks of 1.0 at 4.5 eV, 3.1 at 5.3 eV, 3.3 at 6.4 eV and 0.98 at 10.4 eV.", "The remaining notes are on the crystal's structure and ground state.", "The magnetic order is undecided, since the lowest states are too close to rank with confidence.", "Without a U, the gap in r²SCAN of a compound with moments on an open d shell can be several times too narrow."]}, "run_times": {"this_property": ["HSE06 single point with band energies (18 atoms, 48 k-points, bands at 6 k-points, spin-polarised): 83 s on 16 vCPUs (Intel Xeon).", "r²SCAN single point with independent-particle optics (18 atoms, 196 k-points, 145 bands, k·p interpolation between the k-points, spin-polarised): 32 s on 16 vCPUs (Intel Xeon).", "r²SCAN single point with independent-particle optics (18 atoms, 196 k-points, 1 k-point for the optics, 26 empty bands, spin-polarised): 26 s on 16 vCPUs (Intel Xeon).", "Together these used 38 vCPU-minutes."]}}